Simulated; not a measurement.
{"formula": "SrCaSe2", "space_group": "P4/nmm", "property": "point defect", "of": {"defect": "Se vacancy", "site": ["Se", "2c", 0.25, 0.25, 0.3809]}, "method": {"name": "HSE06 supercell at one k-point, with the atoms held where r²SCAN+rVV10 left them after a search in PBEsol, and corrected for its size", "program": "VASP 6.6.1, with our DFT code for the band gap and the permittivities, and pydefect 0.10.1 for the correction", "known_error": "Seven anion vacancies' levels were 0.5 eV from measured ones on average."}, "notes": ["The remaining notes are on the crystal's structure and ground state.", "The gap in r²SCAN+rVV10 is typically 20 to 30% too narrow, by our tests."], "caution": "Some of these results are doubtful; see the notes after them.", "values": {"host_band_gap_eV": 2.99, "stable_charges": [2, 1, 0], "further_charges_may_be_stable": true, "transition_levels": [{"charges": "+2/+1", "above_valence_band_eV": 1.58, "below_conduction_band_eV": 1.41}, {"charges": "+1/0", "above_valence_band_eV": 2.51, "below_conduction_band_eV": 0.48}]}, "structure": {"origin_choice": 2, "cell": {"a": 4.31, "c": 12.135}, "sites": [["Sr", "2c", 0.25, 0.25, 0.1284], ["Ca", "2c", 0.25, 0.25, 0.6216], ["Se", "2c", 0.25, 0.25, 0.3809], ["Se", "2c", 0.25, 0.25, 0.8688]], "relaxed_in": "r²SCAN+rVV10", "starting_structure": "a calculated one from the Open Quantum Materials Database"}, "ground_state": {"method": "r²SCAN+rVV10", "program": "our DFT code", "energy_above_hull_meV_per_atom": 20, "magnetic_order": "none"}, "notes_on_the_results": {"notes": ["Charges from +2 to 0 were calculated, in a supercell of 48 atoms whose images lie 9.6 Å apart. There, at one mean-value k-point, away from Γ, VASP relaxed eight defect structures with PBEsol, and then, with r²SCAN+rVV10, the best at each charge that the defect held. A relaxation stops, often at its first step in the second functional, once it is predicted to gain under 4 meV more in the first or 8 meV in the second, and that gain is counted. One that runs out of steps may have up to 50 meV left. The size correction (after Kumagai and Oba) uses a static permittivity of 10.7 to 11.3 by axis. Of two sites it is on the one that is lowest at a charge of +2, by 0.44 eV in PBEsol. Its other charges were started only there, and on another site its levels may differ.", "VASP then ran HSE06 on three of the defect's structures and on the perfect cell, with the atoms held. Those are the states that were stable in r²SCAN or might become so, and the hybrid hasn't tested any other charge. The valence-band top is the perfect cell's highest level, moved by r²SCAN's step from its k-point to the true top, and the gap of 3.0 eV is HSE06's by our DFT code.", "As the Fermi level rises through the gap, the defect's charge goes from +2 to +1, then 0. (+2/+1) lies 1.58 eV above the valence-band top and 1.41 eV below the conduction-band bottom. (+1/0) lies 2.51 eV above the valence-band top and 0.48 eV below the conduction-band bottom. No negative state was found to be stable in the gap.", "Counting from the valence-band top, the study from r²SCAN+rVV10's energies, in the same gap, has (+2/+1) at 1.45 eV; (+1/0) at 2.49 eV.", "At a charge of +2, its 5 nearest Ca (at first 2.92 to 3.05 Å away) move about 0.25 Å outwards, and its nearest Sr (at first 3.06 Å away) moves about 0.2 Å outwards. At a charge of +1, with one unpaired electron and 62% of the atoms' spin on one Sr and five Ca, its 5 nearest Ca (at first 2.92 to 3.05 Å away) move about 0.1 Å outwards, and its nearest Sr (at first 3.06 Å away) moves by under 0.05 Å on average. At a charge of 0, its 5 nearest Ca (at first 2.92 to 3.05 Å away) move by under 0.05 Å on average, and its nearest Sr (at first 3.06 Å away) moves about 0.1 Å inwards.", "No run was made at a negative charge, since the search stops where PBEsol shows no level of the defect's own for more electrons, so such a state isn't ruled out.", "HSE06 often makes so wide a gap too narrow, by a few tenths of an eV or, in the widest, by over 2 eV, so levels may lie further from one edge or both than is given, and one just inside the true gap may be missed.", "The remaining notes are on the crystal's structure and ground state.", "Another structure of this formula, one from Alexandria in space group R-3m, lies 10 meV per atom below the crystal."]}, "run_times": {"this_property": ["Our DFT code, r²SCAN single point, 2 runs (8 atoms): 6 s (50 k-points) and 8 s (243 k-points) on 4 vCPUs (AMD EPYC).", "Our DFT code, r²SCAN single point with band energies, 4 runs (8 atoms): from 6 s (50 k-points, bands at 5 k-points) to 13 s (50 k-points, bands at 40 k-points) on 4 vCPUs (AMD EPYC), summing to 35 s.", "Our DFT code, HSE06 single point with band energies (8 atoms, 50 k-points, bands at 2 k-points): 43 s on 16 vCPUs (AMD EPYC).", "Our DFT code, r²SCAN DFPT Γ-point phonons, permittivity and Born charges with their ground state (8 atoms, 100 k-points, further k-points of its own for the field's response): 31 s on 16 vCPUs (AMD EPYC).", "pydefect, finite-size charge corrections, 9 runs: 2 to 3 s each on 4 vCPUs, summing to 19 s.", "Its runs, timed or not, include those on the perfect crystal, and the semilocal search for the defect's structures."]}}